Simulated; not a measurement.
{"formula": "CdAlAsSe", "space_group": "R3m", "property": "lattice thermal conductivity", "of": {"temperature_K": 600}, "method": {"name": "the phonons' Boltzmann equation with three-phonon, four-phonon and isotope scattering, and wave-like tunnelling between branches, on forces from r²SCAN+rVV10", "program": "The DFT code, phono3py 4.13 and FourPhonon 1.3, with our own scripts for the force constants", "known_error": "In our test of r²SCAN near 300 K on 44 crystals that are bonded in three dimensions, it lay typically 13% above single crystals' measured values and 50% above polycrystals', and one in ten was off by a factor of 2."}, "notes": ["The crystal is taken as perfectly ordered, and any mixing of its elements on one kind of site, as in a solid solution, would usually lower the conductivity, and greatly if their masses differ widely.", "The conductivity is a mean over directions, for the perfect lattice as it is at 0 K, whether or not that survives to this temperature.", "The force constants were fitted to the forces in 150 randomly displaced supercells, with Born charges found by perturbation theory with r²SCAN.", "The strongest bonds set the cubic forces' share, which says little of a loosely held atom.", "The carriers' medians are weighted by the heat that each mode carries, and that of the free path needn't be the product of the other two. These medians follow whichever modes still carry the heat, so more scattering can raise them.", "Branches are counted from the lowest at each wavevector.", "The phonons' mesh has 3,249 wavevectors, and a listed mode's share of the heat is that of all its equivalent wavevectors together. The modes nearest Γ also stand for the longer waves that the mesh misses, so their shares, and those of the lowest frequencies, depend on the mesh. The four-phonon rates are sampled at random, so the lifetime and share of a mode that is scattered mostly that way can be far off.", "Tunnelling between branches is in the conductivity, and is left out of the shares of the heat and of the medians.", "The grains' walls are taken to scatter every phonon. The values by axis within one grain have the bulk crystal's tunnelling.", "Wavevectors q are in the reciprocal axes of the conventional cell.", "The remaining notes are on the crystal's structure and ground state.", "The gap in r²SCAN+rVV10 is typically 20 to 30% too narrow, by our tests."], "caution": "Some of these results are doubtful; see the notes after them.", "structure": {"cell": {"a": 4.104, "c": 20.663}, "sites": [["Cd", "3a", 0, 0, 0], ["Al", "3a", 0, 0, 0.4935], ["As", "3a", 0, 0, 0.1254], ["Se", "3a", 0, 0, 0.6105]], "relaxed_in": "r²SCAN+rVV10", "starting_structure": "a calculated one, made by putting other elements into a structure from the Materials Project or the Crystallography Open Database and relaxing it with the learned potential PET-OMat"}, "values": {"conductivity_W_per_m_K": 4.8, "conductivity_by_axis_W_per_m_K": {"a": 5.3, "b": 5.3, "c": 3.8}, "isotopically_pure_conductivity_W_per_m_K": 4.9, "conductivity_in_100_nm_grains_W_per_m_K": 3.2, "conductivity_by_axis_within_one_100_nm_grain_W_per_m_K": {"a": 3.8, "b": 3.8, "c": 2.1}, "frequency_below_which_heat_is_carried_in_100_nm_grains_cm-1": {"50%": 74, "90%": 129}, "percent_of_heat_by_the_lowest_three_branches_in_100_nm_grains": 49, "lattice_thermal_diffusivity_mm2_per_s": 3.0, "isochoric_heat_capacity_MJ_per_m3_K": 1.62, "heat_carriers": {"median_free_path_nm": 21, "median_speed_km_per_s": 2.3, "median_lifetime_ps": 9.8, "percent_of_heat_capacity_that_carries_half_the_heat": 2.6}, "frequency_below_which_heat_is_carried_cm-1": {"50%": 55, "90%": 118}, "percent_of_heat_by_frequency_cm-1": {"0 to 20": 13, "20 to 40": 27, "40 to 60": 15, "60 to 80": 14, "80 to 100": 12, "100 to 120": 10, "120 to 140": 3, "140 to 160": 2, "over 160": 4}, "percent_of_heat_by_branch": {"1": 15, "2": 24, "3": 22, "4": 22, "5": 12, "6": 2, "7 to 12": 3}, "modes_that_carry_the_most_heat": [{"branch": 2, "at": "q = (1/19, 0, 0)", "equivalent_wavevectors": 6, "frequency_cm-1": 12, "speed_km_per_s": 2.3, "lifetime_ps": 260, "percent_of_heat": 3.9}, {"branch": 3, "at": "q = (1/19, 0, 0)", "equivalent_wavevectors": 6, "frequency_cm-1": 22, "speed_km_per_s": 4.3, "lifetime_ps": 77, "percent_of_heat": 3.8}, {"branch": 1, "at": "q = (1/19, 0, 0)", "equivalent_wavevectors": 6, "frequency_cm-1": 11, "speed_km_per_s": 2.4, "lifetime_ps": 190, "percent_of_heat": 3.0}, {"branch": 3, "at": "q = (1/19, 0, 1/3)", "equivalent_wavevectors": 6, "frequency_cm-1": 32, "speed_km_per_s": 4.3, "lifetime_ps": 42, "percent_of_heat": 2.0}, {"branch": 3, "at": "q = (0, 0, 1/3)", "equivalent_wavevectors": 2, "frequency_cm-1": 28, "speed_km_per_s": 5.1, "lifetime_ps": 68, "percent_of_heat": 2.0}, {"branch": 2, "at": "q = (0, 1/19, 1/3)", "equivalent_wavevectors": 6, "frequency_cm-1": 20, "speed_km_per_s": 2.6, "lifetime_ps": 96, "percent_of_heat": 1.7}, {"branch": 3, "at": "q = (0, 1/19, 1/3)", "equivalent_wavevectors": 6, "frequency_cm-1": 33, "speed_km_per_s": 4.2, "lifetime_ps": 34, "percent_of_heat": 1.5}, {"branch": 1, "at": "q = (1/19, 0, 1/3)", "equivalent_wavevectors": 6, "frequency_cm-1": 18, "speed_km_per_s": 2.3, "lifetime_ps": 110, "percent_of_heat": 1.5}], "heat_capacity_weighted_anharmonic_linewidth_percent_of_frequency": 2.3, "cubic_forces_at_classical_thermal_displacements_percent_of_harmonic": 27, "four_phonon_percent_of_heat_carrying_phonons_scattering": 29, "tunnelling_percent_of_conductivity": 2}, "ground_state": {"method": "r²SCAN+rVV10", "program": "dft", "energy_above_hull_meV_per_atom": 11, "magnetic_order": "none"}, "notes_on_the_results": {"notes": ["The conductivity would be 48% higher without four-phonon scattering, and 2% lower in the relaxation-time approximation.", "Our own correction for the longest sound waves, which phono3py's mesh samples poorly, gives 10% of the conductivity.", "By the fitted force constants, the lowest optical mode at Γ is 50 cm⁻¹, moving the atoms mostly perpendicular to c, with 48% of its kinetic energy on As, 27% on Cd and 17% on Al; and the lowest mode of the waves that double the cell, at q = (0, 0, 3/2), is 33 cm⁻¹, moving the atoms mostly perpendicular to c, with 60% of its kinetic energy on Cd and 33% on Se. Under 40 cm⁻¹ the fit can be off by tens of cm⁻¹, and can hide a weak instability.", "A separate calculation of its harmonic spectrum, by frozen waves, found no imaginary mode at its own wavevectors."]}, "run_times": {"this_property": ["Drawing of randomly displaced supercells: 1 s on 4 vCPUs (Intel Xeon).", "r²SCAN+rVV10 single point, 62 runs: from 9 s (24 atoms, 16 k-points) to 25 s (32 atoms, 24 k-points) on 16 vCPUs (AMD EPYC), summing to 14 min.", "r²SCAN+rVV10 single point, 92 runs: from 10 s (16 atoms, 2×2×2 k-mesh) to 47 s (24 atoms, 12 k-points) on 4 vCPUs, summing to 36 min.", "r²SCAN DFPT permittivity and Born charges with their ground state (4 atoms, 196 k-points, 9×9×9 k-mesh for the density and further k-points of its own for the field's response): 51 s on 4 vCPUs (AMD EPYC).", "phono3py and FourPhonon, phonon Boltzmann transport with three-phonon scattering and randomly sampled four-phonon processes, after a fit of force constants to given forces (4 atoms, 3,249 three-phonon q-points): 2.7 min on 16 vCPUs (AMD EPYC).", "Together these used 7.0 vCPU-hours."]}}